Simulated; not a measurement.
{"formula": "CrIr3", "space_group": "P6_3/mmc", "property": "magnetocrystalline anisotropy and orbital moments", "method": {"name": "r²SCAN with spin–orbit coupling, in the projected form, by second variation, summed by tetrahedra", "program": "dft", "known_error": "On 20 ferromagnetic metals in our tests, given their measured structures and orders, it had the measured easy direction for 16 and the anisotropy constant within a factor of two for 10, but another order can reverse its sign. r²SCAN has no unique form for spins that can tilt. On 60 random magnets with small cells, in the DFT code but with smearing, older PAW data and coarser k-meshes, the spin–orbit part in its multicollinear form, which we trust less, differed from the projected form's by a median of 21%, and had the other sign for 6. In the projected form, second variation came within 10% of self-consistent runs for 56 of the 58 of those that had both."}, "notes": ["With so heavy an element, second variation can be a third off a self-consistent result.", "The anisotropy is for 0 K, and includes the dipolar energy. We haven't tested the orbital moments against measurements.", "The remaining notes are on the crystal's structure and ground state.", "r²SCAN puts the magnetic metals Cr, Fe and Co too low in energy beside many of their compounds, so one that has been made can seem unstable, most of all where that element is among its competing phases.", "r²SCAN can give a metal moments that are too large, or that the real one lacks, and can choose the wrong order."], "structure": {"cell": {"a": 5.412, "c": 4.315}, "sites": [["Cr", "2c", "1/3", "2/3", 0.25], ["Ir", "6h", 0.8321, 0.6642, 0.25]], "relaxed_in": "r²SCAN", "starting_structure": "a calculated one from the Open Quantum Materials Database"}, "values": {"anisotropy_constant_MJ_per_m3": -1.57, "anisotropy_energy_meV_per_magnetic_atom": -0.54, "easy_plane_at_right_angles_to": "c", "direction_is_clear_of_the_k_point_error": true, "spin_magnetisation_T": 0.2, "orbital_moments_μB": {"spins along c": {"Cr": 0.071, "Ir": 0.069}, "spins along a": {"Cr": 0.091, "Ir": 0.078}}}, "ground_state": {"method": "r²SCAN", "program": "dft", "energy_above_hull_meV_per_atom": 41, "magnetic_order": "ferromagnetic"}, "notes_on_the_results": {"notes": ["Spin–orbit coupling is added to the collinear state by second variation. In r²SCAN the spin moments within atomic spheres are Cr 1.94, Ir −0.33 μB. The magnetic atoms are taken to be those of Cr.", "The spins lie in the plane at right angles to c. Along c they cost 0.54 meV per magnetic atom more, so K = −1.57 MJ/m³, to within about 0.22 from the k-points and how they are summed.", "In meV per magnetic atom, the energy along a less that along c is made of −0.59 from spin–orbit coupling in second variation with smearing, +0.06 from removing the smearing and +0.00 from the dipolar fields between the atoms (without a sample's shape). Half the change in each element's spin–orbit energy is Cr +0.06, Ir −0.76. That splits what two elements cause together equally between them, and would add up to the first part if second order were exact.", "Orbital moments are means over a site's atoms, projected on orthogonalised (Löwdin) atomic orbitals, in second variation, and positive where parallel to the atom's spin.", "The anisotropy field 2|K|/M would be 20.0 T, but no field, magnetic hardness or energy product is given as a value where μ₀M is under 0.2 T.", "The dipolar part is summed over the spin density of the run without spin–orbit coupling. It leaves out each atom's field on itself, taking an atom to be all the points that lie nearest to it.", "In its projected form, r²SCAN sees the spin density only along the direction that is being tested, so a tilt of the spins away from that direction has no exchange field.", "The finest k-mesh has 11,907 points. The directions' energies are summed on it by tetrahedra, which have no smearing but converge more slowly with the k-mesh. The density, the spin and orbital moments and the elements' shares have a Gaussian smearing of 0.1 eV. The PAW data and the cutoff, of 627 eV, are the defaults of the DFT code.", "The remaining notes are on the crystal's structure and ground state.", "The crystal lies 41 meV per atom above another structure of this formula, one from the Materials Project in space group Pm-3m."]}, "run_times": {"this_property": ["r²SCAN single point (8 atoms, 441 k-points, spin-polarised): 20 s on 4 vCPUs (Intel Xeon).", "NumPy and SciPy, dipolar sum over the spin density: 4 s on 4 vCPUs (Intel Xeon).", "r²SCAN single point with force-theorem magnetic anisotropy, continued from the converged state, 2 runs (8 atoms, 441 k-points, spin-polarised): 3.0 min (3,528-point k-mesh for the non-self-consistent bands) and 6.0 min (11,907-point k-mesh for the non-self-consistent bands) on 4 vCPUs (Intel Xeon).", "Together these used 38 vCPU-minutes."]}}